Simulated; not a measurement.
{"formula": "CaHg", "space_group": "Pm-3m", "property": "phonon-limited electrical resistivity", "method": {"name": "Harmonic phonons and their coupling to the electrons by linear response in r²SCAN, without spin–orbit coupling, and then the Boltzmann equation, whose result our own script scales to the converged plasma energy", "program": "dft", "known_error": "In our tests it gave 0.35 to 1.6 times the measured resistivities of 37 compounds, and typically 0.85 times."}, "notes": ["The mesh of phonons stands for a supercell 16 Å wide. The electrons' smearing of 0.4 eV, with which the phonons were calculated, can hide a weak charge-density wave. For the sums over the Fermi surface, the phonons and their coupling were interpolated onto a much denser mesh.", "The wire is a square one along an edge of the cubic cell, whose walls scatter every electron diffusely. Wires in other directions may differ: in our two tests on cubic metals, they gave up to 7% more in NiAl, and about twice as much in ReO₃.", "Spin–orbit coupling is left out, which may matter with Hg.", "In our tests on 20 superconductors, λ in r²SCAN was typically 1.5 times the value inferred from experiment."], "caution": "Some of these results are doubtful; see the notes after them.", "structure": {"cell": {"a": 3.755}, "sites": [["Ca", "1a", 0, 0, 0], ["Hg", "1b", 0.5, 0.5, 0.5]], "relaxed_in": "r²SCAN", "starting_structure": "a calculated one from the Materials Project"}, "values": {"resistivity_300K_microohm_cm": 11, "resistivity_rise_300K_percent_per_K": 0.34, "resistivity_77K_microohm_cm": 2.4, "resistivity_of_8nm_wire_along_best_of_three_axes_300K_microohm_cm": 16, "current_weighted_mean_free_path_300K_nm": 10, "drude_lifetime_300K_fs": 10, "electronic_thermal_conductivity_by_wiedemann_franz_300K_W_per_m_K": 68, "plasma_energy_eV": 6.7, "root_mean_square_fermi_speed_1e6_m_per_s": 0.92, "states_of_both_spins_at_fermi_level_per_eV_per_atom": 0.53, "electron_phonon_coupling_lambda": 0.38, "transport_electron_phonon_coupling": 0.42, "phonon_energy_below_which_half_of_the_transport_coupling_lies_meV": 6.0, "phonon_energy_below_which_half_of_the_resistivity_at_77K_lies_meV": 5.9}, "ground_state": {"method": "r²SCAN", "program": "dft", "energy_above_hull_meV_per_atom": 0, "magnetic_order": "none"}, "notes_on_the_results": {"notes": ["A separate calculation in PBEsol, with spin–orbit coupling, gave 18 μΩ cm at 300 K, so either value may be well off.", "In μΩ cm, the resistivity is 1207 times the transport coupling, λ_tr, over the square of the plasma energy in eV, times 0.99 for how fully 300 K excites the phonons, and times 0.96 for the rest: the current favours the states that scatter least, and the bands change within kT of the Fermi level. The rise with temperature and the value at 77 K are by Ziman's formula, which at 77 K lay 10 to 80% above the full Boltzmann equation in our tests.", "The mean free path isn't scaled to the converged plasma energy, and its convergence with the mesh for the Fermi surface wasn't checked. With an eighth of the points on the mesh for the Fermi surface, the resistivity comes out 1% higher, and the wire's differs by 1%. The full mesh's density of states is within 3% of the converged one. The phonons' own mesh wasn't refined. At q = (0.5, 0, 0) and q = (0.5, 0.5, 0) in the reciprocal axes of the cell that is given, where a distortion would double the primitive cell, the phonons are merely interpolated, so an instability there could be missed.", "The remaining notes are on the crystal's structure and ground state.", "Learned potentials relaxed some other structures of this formula and put them higher, and DFT didn't calculate them, so one may still be lower."]}, "run_times": {"this_property": ["r²SCAN single point (2 atoms, 256 k-points): 3 s on 4 vCPUs (AMD EPYC).", "r²SCAN relaxation, 2 runs (2 atoms, 2 steps): 6 s (13×13×13 k-mesh) and 7 s (4,000 k-points) on 4 vCPUs (AMD EPYC).", "r²SCAN DFPT electron–phonon coupling with its ground state, Boltzmann resistivity and Eliashberg equations (2 atoms, 1,458 k-points, 54-point q-mesh, 21,296-point fine k- and q-mesh): 3.3 min on 16 vCPUs (AMD EPYC).", "Together these used 54 vCPU-minutes."]}}